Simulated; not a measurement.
{"property": "capture of carriers at a defect's level", "host": "monoclinic HfO₂", "formula": "HfO2", "space_group": "P2_1/c", "defect": "S on a site of O next to Ti on a site of Hf", "symbol": "S_O–Ti_Hf", "level": "(+2/+1)", "lies_on": "site 2 of O's 2 kinds (3 Hf at a mean 2.08 Å in the crystal)", "method": "Every value is calculated by DFT, and not measured, in our plane-wave PAW DFT code. Each is under its method's name: the screened hybrid HSE06; DD-r²SCAN, which is r²SCAN with a share of 1/ε∞ = 0.22 of unscreened exact exchange; the middle-range hybrid HISS; or plain r²SCAN, whose gap is too narrow. The cell has 144 sites, on r²SCAN's lattice, with one mean-value k-point and smooth cutoffs centred on 510 eV (HSE06 and HISS) and 540 eV (DD-r²SCAN and r²SCAN). Each charge's start came from a search of many sites, shapes and spins in r²SCAN and HSE06, on an earlier build. HSE06 relaxed those starts. To find two states that a downhill path joins, one charge's structure is then given the other charge and relaxed. Each method relaxed both states at those spins, and followed each along the line through the minima, with closed shells kept unpolarised. Lower electronic states were searched for at both minima's structures, and not at the other points. The points take a looser SCF tolerance than the default, which moved a test's energy by under 0.2 meV. Where the carrier leaves its orbital on the defect, the difference of the two curves is extended as a straight line. Levels have Kumagai and Oba's correction (Phys. Rev. B 89, 195205), and count from that method's own band edges. The ions beyond the cell are added, as a second vibration that a point charge displaces, to the relaxation energies, Huang–Rhys factors, light, barriers and cross-sections. Cross-sections follow Alkauskas, Yan and Van de Walle (Phys. Rev. B 90, 075202), on each method's anharmonic curves. All take HSE06's electron–phonon coupling with the bands within 26 meV of the edge, uncorrected for the cell's charge, and a point charge's Sommerfeld factor at HSE06's harmonic mean mass. That analysis is by our own code. There is no spin–orbit coupling, dispersion term, vibrational entropy or narrowing of the gap by vibrations.", "lab_check": {"result": "This kind missed most of the marks that were set before it was compared with measurements. Only its levels passed. The figures are HSE06's, mostly for Si, Ge and GaN, and no gate oxide or silicon nitride was checked.", "levels": "Passed in HSE06 and DD-r²SCAN, and missed in the other two. 55 of 57 were found, and missed by 0.13 eV on average (10% of the gap), and by up to 0.67. DD-r²SCAN's missed by 0.13, HISS's by 0.18 and r²SCAN's by 0.28. Differences within a host missed by 0.14 eV, which is 90% of their mean size, though those over 0.2 eV had the right sign in 93% of pairs. The only three in oxides (Ga₂O₃ and ZnO) were all about 0.4 eV too shallow (34 to 71% of their depth). HSE06's gaps of GaN and AlN are 8% too narrow, and the other hybrids' 5 to 16% too wide. Oxides' gaps may be further off.", "relaxation_energies": "Missed. 20 were too large by 0.17 eV on average (53% of the measured mean), as an offset and not a factor, and the other hybrids' were larger still. In GaN about 0.07 eV of that comes from how the measured ones are defined. Changes within a host were good to 28%, and those over 0.1 eV had the right sign in 96% of pairs. Ten phonon energies were 37% too low, largely as they leave out the ions beyond the cell.", "light": "Missed. All 16 energies were too low, by 0.45 eV on average (17%; DD-r²SCAN's missed by 12% and HISS's by 11%) and by up to 1.3 in ZnO, though changes over 0.2 eV within a host all had the right sign. Ten widths in GaN were within 11% on average, but their order was unreliable.", "cross_sections": "Missed badly. 30 of 44 got a value. The 16 that release under three times their relaxation energy were off by a median factor of 10, and by up to 10⁵. The other 14 were off by a median factor of about 6,000, and by up to 10¹⁰ or more, nearly all too low, as were all 7 at attractive centres.", "barriers": "Missed. The cross-sections' own had a value for only 11, which missed by 0.02 eV on average, or as much as their size. Of the 16 classical barriers on the curves, 8 were under 0.1 eV, and the rest were 0.12 to 2.3 eV. So a high barrier or a small cross-section here doesn't show that the real capture is slow."}, "known_error": "A random sample, of 69 levels of 25 defects, was repeated in HSE06 in a cell about twice as large, at one k-point. In gaps over 2 eV the levels moved by 0.3% of the gap on average, the relaxation energies by 1.5% of their mean and the barriers by 5% of theirs. In narrower gaps those were 1.3%, 7% and 27%, the last mostly in a few cases. Cross-sections typically moved under twofold, but at worst by over 10⁵ (in Ge). By the later, fuller set of those repeats, about one in nine distances between the minima, and one in seven Huang–Rhys factors, moved by 10% or more. Searching 26 crossings in all coordinates changed their barriers by about 20% of their mean, and lowered 5 by over 0.1 eV. In a small cell, VASP's HSE06 repeated 172 sums of the two relaxation energies to 0.3% of their mean in the wider gaps, and to 0.5% in the narrower. In one more it ended in another electronic state, and was 55% higher. A barrier that rests on an extended curve is rough. Searching 61 defects again, with three times the random moves, found a lower state at 7 of their 183 stable charges (4%).", "definitions": "Q is the mass-weighted distance along the straight line from the higher charge's minimum (x = 0) to the lower's (x = 1). A charge's relaxation energy is its energy at the other's structure above its own minimum. Its phonon energy is from the cell's curvature along Q about that minimum, and its Huang–Rhys factor counts the phonons in its relaxation. A barrier on the curves is the least classical energy at which the two states meet, with the carrier at its band's edge. Tunnelling or a crossing off the line can make a real activation energy far lower, and a repulsive centre's field adds to it. Marcus's is (released − λ)²/4λ, for the mean relaxation energy λ, where the two are within twofold. A capture is inverted if it releases more than the final charge's relaxation energy. Light's energies are vertical ones, between the level and that band's edge. They're given where they lie in the gap and both charges keep the carrier on the defect, and don't show that it glows. A width is at half height, for a Gaussian. It takes one vibration along the line for all those in the cell, and so is narrower than they would give wherever soft and stiff ones both take part. A cross-section is for direct capture by many phonons alone, into one final structure, and is the coefficient over √(3kT/m), with the density-of-states mass. It leaves out capture through excited or hydrogen-like states, other vibrations, Auger capture and light, so a real one can be far larger. The carrier is taken to be in its band, though many oxides trap holes by themselves. A host's atom between the sites, with an empty site beside it, has sometimes just swung aside by about 1 Å, with its bonds whole. A small v is a vacancy.", "notes_with_values_in_HSE06_unless_they_name_another_method": ["In this host HSE06 traps a hole with no defect, about 0.11 eV from its band's edge. So a defect binds one only by as much as its level is deeper than that.", "Some of these results are doubtful; see the notes after them."], "band_gap_eV": {"HSE06": 5.72, "DD-r²SCAN": 6.58, "HISS": 6.58, "r²SCAN": 4.59}, "level_above_valence_band_eV": {"HSE06": 3.24, "DD-r²SCAN": 3.56, "HISS": 3.43, "r²SCAN": 1.95}, "distance_between_the_minima_u½Å": {"HSE06": 1.48, "DD-r²SCAN": 1.5, "HISS": 1.5, "r²SCAN": 3.75}, "longest_move_of_an_atom_Å": {"HSE06": 0.11, "DD-r²SCAN": 0.12, "HISS": 0.12, "r²SCAN": 0.4}, "part_of_each_relaxation_energy_from_ions_beyond_the_cell_eV": 0.28, "states": [{"charge": 2, "net_spin_μB": 0, "structure_in_HSE06": "One Ti lies 0.36 Å from a 7-fold site of Hf, with 6 O at 1.92 to 2.19 Å and 1 S at 2.32 Å. One S lies between the sites, with 1 O at 1.66 Å, 1 Ti at 2.32 Å and 3 Hf at 2.71 to 3.01 Å. A 3-fold site of O is empty, 2.34 Å from the Ti and 1.38 Å from the S. Those two atoms are 2.32 Å apart.", "relaxation_energy_eV": {"HSE06": 0.86, "DD-r²SCAN": 0.9, "HISS": 0.96, "r²SCAN": 1.99}, "phonon_energy_meV": {"HSE06": 48, "DD-r²SCAN": 49, "HISS": 51, "r²SCAN": 51}, "Huang_Rhys_factor": {"HSE06": 15.0, "DD-r²SCAN": 16.0, "HISS": 17.0, "r²SCAN": 37.0}}, {"charge": 1, "net_spin_μB": 1, "structure_in_HSE06": "One Ti lies 0.34 Å from a 7-fold site of Hf, with 6 O at 2.01 to 2.21 Å and 1 S at 2.34 Å. One S lies between the sites, with 1 O at 1.67 Å, 1 Ti at 2.34 Å and 3 Hf at 2.67 to 2.98 Å. Those two atoms are 2.34 Å apart.", "relaxation_energy_eV": {"HSE06": 0.87, "DD-r²SCAN": 0.91, "HISS": 0.98, "r²SCAN": 1.48}, "phonon_energy_meV": {"HSE06": 47, "DD-r²SCAN": 48, "HISS": 50, "r²SCAN": 27}, "Huang_Rhys_factor": {"HSE06": 16.0, "DD-r²SCAN": 17.0, "HISS": 17.0, "r²SCAN": 47.0}}], "electron_capture": {"reaction": "S_O–Ti_Hf(+2) + e⁻ → S_O–Ti_Hf(+1)", "centre": "attractive", "energy_released_eV": {"HSE06": 2.48, "DD-r²SCAN": 3.02, "HISS": 3.15, "r²SCAN": 2.64}, "barrier_rests_on_an_extended_curve_in": "HSE06, DD-r²SCAN and HISS", "barrier_on_the_curves_eV": {"r²SCAN": "not found, as the level stops moving"}, "Marcus's_barrier_eV": {"HSE06": 0.75, "DD-r²SCAN": 1.24, "HISS": 1.22, "r²SCAN": 0.12}, "emitted_light_eV": {"HSE06": 1.61, "DD-r²SCAN": 2.11, "HISS": 2.17, "r²SCAN": 1.16}, "its_width_at_0_K_eV": {"HSE06": 0.53, "DD-r²SCAN": 0.55, "HISS": 0.58, "r²SCAN": 0.41}, "absorbed_light_that_frees_the_carrier_eV": {"HSE06": 3.34, "DD-r²SCAN": 3.92, "HISS": 4.11}, "doubts_on_the_cross_section": "An attractive centre often captures much faster through its hydrogen-like states.", "direct_multiphonon_cross_section_at_300_K_cm²": {"HSE06": 2e-20, "DD-r²SCAN": 7.3e-24, "HISS": 3.4e-23}, "its_range_among_the_hybrids_in_decades": 3.4, "in_HSE06": {"coupling_eV_per_u½Å": 0.018, "coupling_taken_at": "S_O–Ti_Hf(+1)", "Sommerfeld_factor_at_300_K": 21.0, "coefficient_at_300_K_cm³_per_s": 1.9e-13, "cross_section_cm²": {"150 K": 9.8e-21, "450 K": 8.8e-20}, "its_activation_energy_near_300_K_eV": 0.07}}, "hole_capture": {"reaction": "S_O–Ti_Hf(+1) + h⁺ → S_O–Ti_Hf(+2)", "centre": "repulsive", "energy_released_eV": {"HSE06": 3.24, "DD-r²SCAN": 3.56, "HISS": 3.43, "r²SCAN": 1.95}, "barrier_on_the_curves_eV": {"r²SCAN": 0.0}, "Marcus's_barrier_eV": {"HSE06": 1.62, "DD-r²SCAN": 1.95, "HISS": 1.55, "r²SCAN": 0.01}, "emitted_light_eV": {"HSE06": 2.38, "DD-r²SCAN": 2.66, "HISS": 2.47}, "its_width_at_0_K_eV": {"HSE06": 0.52, "DD-r²SCAN": 0.53, "HISS": 0.55}, "absorbed_light_that_frees_the_carrier_eV": {"HSE06": 4.11, "DD-r²SCAN": 4.47, "HISS": 4.41, "r²SCAN": 3.43}, "doubts_on_the_cross_section": "In HSE06 the capture releases over three times its relaxation energy, where one vibration gives far too little, and other routes usually take over. The coupling along the line is very weak, as it is where symmetry forbids it, so other vibrations, or a band just past the edge, may carry the capture.", "direct_multiphonon_cross_section_at_300_K_cm²": {"HSE06": "under 1e-24", "DD-r²SCAN": "under 1e-24", "HISS": "under 1e-24"}, "in_HSE06": {"coupling_eV_per_u½Å": 0.0028, "coupling_taken_at": "S_O–Ti_Hf(+2)", "Sommerfeld_factor_at_300_K": 0.0014}}, "agreement_between_methods": {"the_level_lies": {"in the gap's upper half": "HSE06, DD-r²SCAN and HISS", "in the gap's lower half": "r²SCAN"}, "the_lower_barrier_on_the_curves_is": {"the electron's": "HSE06, DD-r²SCAN and HISS"}, "the_electron's_capture_is": {"inverted": "HSE06, DD-r²SCAN, HISS and r²SCAN"}, "the_hole's_capture_is": {"inverted": "HSE06, DD-r²SCAN and HISS", "not inverted": "r²SCAN"}, "range_of_λ_among_the_hybrids_as_percent_of_its_mean": 11}, "atoms_in_HSE06": {"orbital_that_takes_the_carrier": "By Löwdin's projections at x = 0.5 and one k-point, which can make like atoms differ, it has 78% on Ti1 (mostly d), and 1% on the half of the atoms that is furthest from the defect.", "bonds_and_near_distances_that_change_most_Å_from_+2_to_+1": ["Hf4–O4 2.355 → 2.232", "O5–Ti1 2.052 → 2.161", "O2–Ti1 1.916 → 2.008", "O4–Ti1 1.990 → 2.080", "O3–Ti1 1.952 → 2.036", "Hf3–O5 2.128 → 2.066"], "columns": "atom | place at x = 0, in Å from the defect's middle | move to x = 1, in Å | moments at x = 0 and 1, in μB | Bader charges likewise", "nearest_atoms": ["Ti1 | -1.19 -0.64 0.62 | 0.01 0.00 -0.03 | 0.00 0.82 | 2.31 2.01", "S1 | 0.86 -0.30 -0.43 | 0.03 0.02 -0.03 | 0.00 0.02 | 0.02 -0.07", "O1 | 0.83 -1.50 0.72 | 0.03 0.01 -0.02 | 0.00 0.01 | -1.26 -1.28", "O5 | -0.14 0.14 2.20 | 0.02 -0.01 0.11 | 0.00 0.01 | -1.33 -1.35", "Hf1 | 2.20 2.06 0.11 | 0.00 -0.01 -0.01 | 0.00 0.01 | 2.70 2.69", "Hf2 | -0.51 1.70 -2.21 | -0.01 -0.02 0.01 | 0.00 0.00 | 2.74 2.74", "O7 | 1.25 2.61 -1.68 | 0.00 0.00 0.00 | 0.00 0.00 | -1.37 -1.37", "O8 | 0.78 0.24 -2.87 | 0.01 0.01 -0.02 | 0.00 0.00 | -1.34 -1.34", "O10 | 0.84 3.39 0.84 | 0.00 0.00 0.00 | 0.00 0.00 | -1.36 -1.37", "Hf3 | 1.61 -0.94 2.74 | -0.02 0.01 -0.01 | 0.00 0.00 | 2.78 2.77", "Hf4 | -0.41 -3.59 -2.08 | -0.01 0.02 0.00 | 0.00 0.00 | 2.77 2.77"]}, "curves_in_HSE06": {"columns": "x | Q in u½Å | the cell's energy in eV above its own minimum, of S_O–Ti_Hf(+2) | of S_O–Ti_Hf(+1). Brackets mark a point that the curve leaves out, as one charge's electrons are changing their state there or before it, and a dash one that wasn't obtained.", "points": ["-1.96 | -2.90 | 2.615 | –", "-1.46 | -2.16 | 1.412 | –", "-0.98 | -1.44 | 0.611 | (2.225)", "-0.48 | -0.72 | 0.146 | 1.286", "0.00 | 0.00 | 0.000 | 0.588", "0.25 | 0.37 | 0.037 | 0.330", "0.50 | 0.74 | 0.148 | 0.146", "0.75 | 1.11 | 0.329 | 0.036", "1.00 | 1.48 | 0.578 | 0.000", "1.49 | 2.20 | 1.258 | 0.137", "2.03 | 3.00 | 2.279 | 0.596", "2.58 | 3.81 | 3.622 | 1.397", "3.16 | 4.68 | 5.348 | 2.600"]}, "host_crystal": {"primitive_cell_Å": ["5.1136 0.0000 -0.0068", "0.0000 5.1816 0.0000", "-0.8647 0.0000 5.2237"], "supercell_matrix": [[-1, 2, -1], [1, 2, 1], [2, -1, -1]], "nearest_image_Å": 12.4, "means_over_directions_in_r²SCAN": {"optical_permittivity": 4.55, "static_permittivity": 17.6, "mean_longitudinal_optical_phonon_meV": 83}, "masses_of_one_band_and_valley_in_HSE06": {"electron": {"density_of_states": 1.6, "harmonic_mean": 1.3}, "hole": {"density_of_states": 3.1, "harmonic_mean": 2.7}}}, "notes_on_the_results": {"notes_with_values_in_HSE06_unless_they_name_another_method": ["In S_O–Ti_Hf(+2), S has left its site.", "This S_O–Ti_Hf(+1) lies 0.59 eV above the lowest that was found at that charge, and so is metastable. The level between the two charges' lowest states is at 2.65 eV from the valence band's edge.", "In S_O–Ti_Hf(+1), S has left its site.", "S_O–Ti_Hf(+1) is never the lowest charge (a negative U), by at least 0.61 eV: +2 and 0 are equal at 2.03 eV from the valence band's edge, though their lowest states and its own aren't all on one kind of site.", "In r²SCAN an atom ended over 0.25 Å from its start, so the values are for another structure than HSE06's.", "In r²SCAN the level stops moving along the line before it reaches the conduction band. An excited state, which an extended curve may follow, or other motions could still take it there, so this doesn't show that electrons are captured slowly.", "In r²SCAN the carrier moves to other atoms on the way to the conduction band, and the curves follow it. Its first orbital might still reach the band."]}, "run_times": ["HSE06 relaxation and search for lower electronic states in our DFT code, 4 runs (144 atoms): 32 to 49 s each on one H100.", "HSE06 in our DFT code: both charges' relaxations, the points of both curves, and the searches for lower electronic states (144 atoms): 267 s on one H100.", "HSE06 relaxation of the perfect supercell, and band edges in the primitive cell, in our DFT code (144 atoms): 19 s on one H200.", "HSE06 electron–phonon couplings with the band edges in our DFT code (144 atoms): 194 s on one H100.", "DD-r²SCAN in our DFT code: both charges' relaxations, the points of both curves, and the searches for lower electronic states (144 atoms): 358 s on one H100.", "DD-r²SCAN relaxation of the perfect supercell, and band edges in the primitive cell, in our DFT code (144 atoms): 17 s on one H200.", "HISS in our DFT code: both charges' relaxations, the points of both curves, and the searches for lower electronic states (144 atoms): 445 s on one H100.", "HISS relaxation of the perfect supercell, and band edges in the primitive cell, in our DFT code (144 atoms): 49 s on one H200.", "r²SCAN in our DFT code: both charges' relaxations, the points of both curves, and the searches for lower electronic states (144 atoms): 1,893 s on 32 vCPUs (AMD EPYC 9755).", "r²SCAN relaxation of the perfect supercell, and band edges in the primitive cell, in our DFT code (144 atoms): 20 s on 32 vCPUs (AMD EPYC)."]}